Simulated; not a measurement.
{"formula": "Ag2Nb4O11", "space_group": "Cc", "property": "surface energy and band edges", "of": {"face": "(1 0 0)", "terminations": ["half a plane of O, with 2 O at 0.48 Å beneath it as cut", "half a plane of O, with Ag at 0.26 Å beneath it as cut"]}, "method": {"name": "r²SCAN on a slab", "program": "dft"}, "notes": ["The cut leaves half of one plane on each side, and a face that ends in a whole plane can have very different values.", "The cut breaks 12.8 Ag–O (2.47 to 2.76 Å) and 11.5 Nb–O (1.89 to 2.63 Å) bonds per nm², for the two new faces together.", "The slab's two sides differ, so its energy and stress are their means, and any pair of numbers is in the order of the terminations.", "The slab is bare and stoichiometric. A learned potential (PET-OMat) chose its cut.", "The remaining notes are on the crystal's structure and ground state.", "r²SCAN puts Cu's and Ag's filled d levels too high, so such a compound's gap is typically 0.8 to 1.5 eV too narrow, and can close."], "caution": "Some of these results are doubtful; see the notes after them.", "values": {"mean_surface_energy_J_per_m2": null, "ionisation_energy_eV": null, "electron_affinity_eV": null}, "structure": {"cell": {"a": 11.048, "b": 6.106, "c": 12.822, "beta": 105.65}, "sites": [["Ag", "4a", 0, 0.2367, 0], ["Ag", "4a", 0.1588, 0.261, 0.4807], ["Nb", "4a", 0.0746, 0.3765, 0.7466], ["Nb", "4a", 0.2464, 0.0732, 0.2343], ["Nb", "4a", 0.3349, 0.2384, 0.9938], ["Nb", "4a", 0.3915, 0.4244, 0.7357], ["O", "4a", -0.0094, 0.3656, 0.5728], ["O", "4a", 0.0692, 0.019, 0.7362], ["O", "4a", 0.1474, 0.3645, 0.8943], ["O", "4a", 0.1831, 0.3617, 0.231], ["O", "4a", 0.2315, 0.087, 0.0744], ["O", "4a", 0.2259, 0.2558, 0.7044], ["O", "4a", 0.3022, 0.0071, 0.3871], ["O", "4a", 0.3385, 0.4896, 0.5774], ["O", "4a", 0.4087, 0.2452, 0.2587], ["O", "4a", 0.3999, 0.4142, 0.8885], ["O", "4a", 0.4534, 0.1353, 0.7358]], "relaxed_in": "r²SCAN", "starting_structure": "a measured one from the Crystallography Open Database", "slab": {"atoms": 102, "thickness_A": 16.0, "surface_cell": {"a": 6.11, "b": 12.82, "gamma": 90.0}}}, "ground_state": {"method": "r²SCAN", "program": "dft", "energy_above_hull_meV_per_atom": 4, "magnetic_order": "none"}, "notes_on_the_results": {"notes": ["As cut, the slab has an electric field inside, from a polar cut or from charge that passes between its sides, and it wasn't relaxed. Another termination of this face needn't have one. Such a field tilts a slab's levels, and makes its energy depend on its thickness. So its figures are unreliable, and none is given as a value."], "on_the_method": {"known_error": "None applies, since it gives no value."}}, "run_times": {"this_property": ["The learned potential PET-OMat, first guess at the structure, which DFT may not use (34 atoms): 19 s on 4 vCPUs (AMD EPYC).", "The learned potential PET-OMat, screening and relaxations of candidate slabs, 7 runs: from 2.5 min (at most 128 atoms, 1 face) to 13 min (at most 128 atoms, 12 faces) on 16 vCPUs (AMD EPYC), summing to 34 min.", "r²SCAN single point, 29 runs: from 17 s (34 atoms, 40 k-points) to 14 min (170 atoms, 36 k-points, cell with vacuum) on 16 vCPUs (AMD EPYC), summing to 98 min.", "r²SCAN single point with band energies (34 atoms, 24 k-points, bands at 1 k-point): 27 s on 4 vCPUs (AMD EPYC).", "HSE06 single point with band energies (34 atoms, 24 k-points, bands at 3 k-points): 69 s on 16 vCPUs (AMD EPYC).", "Together these used 35 vCPU-hours.", "These runs were for 11 cuts of its faces together."]}}